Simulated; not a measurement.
{"formula": "SrAg4Si2", "space_group": "Cmmm", "property": "electric field gradients and quadrupole couplings", "method": {"name": "r²SCAN", "program": "dft", "known_error": "In our tests on 74 crystals, 83 quadrupole couplings of various elements lay typically 10% from the measured ones, and within 25% four times in five, though small ones can be far off."}, "notes": ["The gradients are for atoms at rest. Vzz is the tensor's principal value of largest size. A coupling is the size of eQVzz/h, for the isotope's tabulated quadrupole moment Q (Stone, IAEA, INDC(NDS)-0833, 2021). A site's number counts its element's sites in the structure's order."], "caution": "Some of these results are doubtful; see the notes after them.", "structure": {"cell": {"a": 4.404, "b": 13.941, "c": 4.422}, "sites": [["Sr", "2a", 0, 0, 0], ["Ag", "4i", 0, 0.3192, 0], ["Ag", "4j", 0, 0.1818, 0.5], ["Si", "4j", 0, 0.415, 0.5]], "relaxed_in": "r²SCAN", "starting_structure": "a calculated one from the Alexandria database"}, "values": {"sites": {"Sr": {"Vzz_1e21_V_per_m2": 0.85, "asymmetry": 0.57, "Vzz_axis": "along b", "isotope": "87Sr", "quadrupole_coupling_size_MHz": 6.26, "highest_NQR_line_MHz": 1.01}, "Ag1": {"Vzz_1e21_V_per_m2": -3.79, "asymmetry": 0.92}, "Ag2": {"Vzz_1e21_V_per_m2": -4.37, "asymmetry": 0.34}, "Si": {"Vzz_1e21_V_per_m2": 2.04, "asymmetry": 0.07}}}, "ground_state": {"method": "r²SCAN", "program": "dft", "energy_above_hull_meV_per_atom": 34, "magnetic_order": "none"}, "notes_on_the_results": {"notes": ["At Ag1, Ag2 and Si, a coarser mesh of k-points may change the gradient by up to a quarter, or by 0.04 × 10²¹ V/m² where it is small.", "Where the asymmetry is near 1, Vzz's sign and axis say little."]}, "run_times": {"this_property": ["r²SCAN single point with electric field gradients, 2 runs (7 atoms): 10 s (1,350 k-points) and 16 s (2,940 k-points) on 16 vCPUs (AMD EPYC)."]}}